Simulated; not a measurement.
{"material": "AlN with Ca on 8.33% of the cation sites and Si on 8.33% of the cation sites, as a (0001) film at +1% biaxial strain", "wanted": "its permittivity, stiffness and piezoelectric constants", "series": ["AlN with 4 X on cation sites and 4 Si on cation sites, in a cell of 48 formula units, as a film at +1% strain: the element X changes", "AlN with 4 Ca on cation sites and 4 X on cation sites, in a cell of 48 formula units, as a film at +1% strain: the element X changes", "AlN with 4 Ca on cation sites and 4 Si on cation sites, in a cell of 48 formula units, as a film: the strain changes", "AlN with n Ca on cation sites and n Si on cation sites, in a cell of 48 formula units, as a film at +1% strain: the number n changes"], "method": "Plane-wave PAW DFT in our DFT code, at 0 K, in a neutral periodic cell of 48 formula units, Al40Ca4Si4N48, with a smooth cutoff centred at 570 eV (510 in HSE06). Structures were searched with the learned potential PET-MAD, and relaxed on the forces of r²SCAN+rVV10. The cations are in one fixed quasi-random arrangement. The film is a bulk cell with no surfaces, whose plane is held at this strain from the same composition's stress-free wurtzite phase (positive is tensile). Its height is free. Values in r²SCAN, PBEsol and LDA are each relaxed again in that functional, on its own lattice. Gaps are between the last filled and the first empty level on four k-points that include Γ, after a search for lower electronic states, and HSE06's are on the r²SCAN+rVV10 structures. Optical permittivities and Born charges are by perturbation theory, on k-points that our DFT code refines. The ions' harmonic response, the stiffness and the Berry phases are by finite differences on the k-point (¼, ¼, ¼).", "definitions": "Permittivities are relative and at fixed strain, stiffnesses are at fixed field, and piezoelectric constants are the proper ones. All are those of one domain, with no part from moving walls, hopping defects or a change of phase. Axis 3 is c, from a cation to the anion that it bonds along c, and the tensors are averaged about it. d33f = e33/C33 and e31f = e31 − e33·C13/C33 are a clamped film's, kt² = e33²/(e33² + ε₀·ε33·C33), and the sound speed is the longitudinal one at open circuit. Stiffnesses are the slopes of the stress in the strained state, and C13 is that of σ3. The effective polar frequency is that at which one vibration with all the Born charges' strength would give the ions' part of the permittivity. The shifts are means along axis 3, for a field or a strain along it, and linearity is tested only there. Coordinations are Hoppe's effective ones.", "known_errors": ["Mean errors of r²SCAN+rVV10 against measurements at room temperature, with marks that were set beforehand: undoped wurtzites' stiffness, 5% on 15 values (mark 10%); undoped wurtzites' piezoelectric constants, 17% on 6 values (mark 20%); undoped wurtzites' static permittivity, 8% on 5 values (mark 15%); AlScN's stiffness, 5% on 14 values (mark 10%) and 8% on 6 changes with doping (mark 50%); AlScN's piezoelectric constants e, 10% on 11 values (mark 20%) and 22% on 2 changes with doping (mark 50%); AlScN's piezoelectric constants d, 13% on 7 values (mark 30%); d33 in wurtzite alloys other than AlScN, 57% on 4 values (mark 30%), which misses; their gain in d33, 37% on 6 changes with doping (mark 50%); AlN alloys' coupling, 36% on 7 values (mark 30%) and 65% on 2 changes with doping (mark 50%), which misses; AlN alloys' sound speed, 6% on 5 values (mark 7%) and 20% on 3 changes with doping (mark 50%); AlN alloys' static permittivity, 19% on 8 values (mark 20%); wurtzites' optical permittivity, 12% on 11 values (mark 10%) and 37% on 5 changes with doping (mark 50%), which misses.", "For AlN and its alloys alone, the sizes were off by these amounts: static permittivity −35 to +15% (9 values); constants e −13 to +24% (14 values); constants d −22 to +28% (9 values); coupling −4 to +94% (7 values); stiffness −16 to +14% (19 values); optical permittivity −6 to −3% (3 values).", "Most alloys' measured values are films' or resonators', and laboratories differ by up to about half, so that error may not all be the method's. Strained films, GaN's piezoelectric constants and hosts other than AlN, GaN and ZnO weren't checked against measurements.", "Against denser k-meshes, in three alloys, the semilocal permittivities, stiffnesses and e33 moved by 0.2% at most, and the shears' e by under 2%.", "In 8 polar cells VASP, along our DFT code's patterns of shifts, differed on average by 12.6% in the ions' part of ε33, 1.2% in e33 and 0.3% in C33.", "In 12 nitride alloys, the standard deviation between two or three quasi-random arrangements was 0 to 8% in e33, 1 to 12% in d33f and 0 to 5% in ε33."], "phases": {"wurtzite": {"static_permittivity_33": {"r²SCAN+rVV10": 10.12, "r²SCAN": 10.14, "PBEsol": 10.85, "LDA": 10.6}, "static_permittivity_11": {"r²SCAN+rVV10": 8.59, "r²SCAN": 8.62, "PBEsol": 9.13, "LDA": 8.9}, "optical_permittivity_33": {"r²SCAN+rVV10": 4.53, "r²SCAN": 4.51, "PBEsol": 4.95, "LDA": 4.85}, "optical_permittivity_11": {"r²SCAN+rVV10": 4.38, "r²SCAN": 4.36, "PBEsol": 4.76, "LDA": 4.67}, "e33_C_per_m2": {"r²SCAN+rVV10": 1.72, "r²SCAN": 1.66, "PBEsol": 1.8, "LDA": 1.87}, "e31_C_per_m2": {"r²SCAN+rVV10": -0.49, "r²SCAN": -0.46, "PBEsol": -0.52, "LDA": -0.55}, "e15_C_per_m2": {"r²SCAN+rVV10": -0.3, "r²SCAN": -0.28, "PBEsol": -0.32, "LDA": -0.34}, "d33f_pm_per_V": {"r²SCAN+rVV10": 5.55, "r²SCAN": 5.4, "PBEsol": 6.35, "LDA": 6.33}, "e31f_C_per_m2": {"r²SCAN+rVV10": -1.09, "r²SCAN": -1.04, "PBEsol": -1.21, "LDA": -1.27}, "thickness_coupling_kt2_percent": {"r²SCAN+rVV10": 9.6, "r²SCAN": 9.1, "PBEsol": 10.6, "LDA": 11.2}, "C33_GPa": {"r²SCAN+rVV10": 309, "r²SCAN": 308, "PBEsol": 283, "LDA": 296}, "C11_GPa": {"r²SCAN+rVV10": 339, "r²SCAN": 338, "PBEsol": 316, "LDA": 332}, "C12_GPa": {"r²SCAN+rVV10": 120, "r²SCAN": 117, "PBEsol": 117, "LDA": 124}, "C13_GPa": {"r²SCAN+rVV10": 109, "r²SCAN": 107, "PBEsol": 108, "LDA": 114}, "C44_GPa": {"r²SCAN+rVV10": 109, "r²SCAN": 109, "PBEsol": 100, "LDA": 104}, "sound_speed_along_c_km_per_s": {"r²SCAN+rVV10": 10.31, "r²SCAN": 10.3, "PBEsol": 9.96, "LDA": 10.09}, "gap_eV": {"r²SCAN+rVV10": 3.51, "r²SCAN": 3.52, "PBEsol": 2.88, "LDA": 3.11, "HSE06": 4.3}, "lattice_constants_A": {"r²SCAN+rVV10": [3.172, 5.0], "r²SCAN": [3.176, 5.008], "PBEsol": [3.18, 5.004], "LDA": [3.155, 4.963]}, "what_explains_them_in_r²SCAN+rVV10": {"c_over_a": 1.576, "mean_u": 0.3846, "least_and_most_buckling_of_a_column_A": [0.34, 0.71], "volume_per_cation_site_A3": 21.79, "density_g_per_cm3": 3.214, "by_element": {"Al": {"coordination": 3.9, "bond_A": 1.9, "bader_charge_e": 2.49, "born_charge_11_33_e": [2.56, 2.7], "shift_against_N_pm_per_MV_per_cm": 0.26, "shift_against_N_pm_per_percent_of_strain": 1.0}, "Ca": {"coordination": 4.0, "bond_A": 2.231, "bader_charge_e": 1.42, "born_charge_11_33_e": [2.14, 2.22], "shift_against_N_pm_per_MV_per_cm": 0.19, "shift_against_N_pm_per_percent_of_strain": 1.94}, "Si": {"coordination": 3.9, "bond_A": 1.792, "bader_charge_e": 3.12, "born_charge_11_33_e": [3.1, 3.31], "shift_against_N_pm_per_MV_per_cm": 0.18, "shift_against_N_pm_per_percent_of_strain": 0.72}, "N": {"coordination": 3.7, "bond_A": 1.891, "bader_charge_e": -2.46, "born_charge_11_33_e": [-2.57, -2.71]}}, "mean_stress_in_the_plane_GPa": 4.0, "effective_polar_frequency_11_33_per_cm": [619, 567], "ions'_part_of_the_permittivity_33": {"linear": 5.6, "between fields of ±1 MV/cm": 5.59}, "with_the_ions_clamped": {"e33_C_per_m2": -0.39, "C33_GPa": 433}, "ions'_part_of_e33_C_per_m2": {"linear": 2.11, "between strains of ±0.5%": 2.11}}, "second_code": {"method": "VASP 6.6.1, in r²SCAN+rVV10 at 600 eV on a shifted 2×2×2 k-mesh, from its own forces, stresses and Berry phases at our DFT code's structure, with the ions free only along our DFT code's patterns of shifts", "ions'_part_of_the_permittivity_33": {"our DFT code": 5.6, "VASP": 5.47}, "e33_C_per_m2": {"our DFT code": 1.72, "VASP": 1.72}, "C33_GPa": {"our DFT code": 309, "VASP": 310}}}}, "changes": {"from": "AlN with Ca on 8.33% of the cation sites and Si on 8.33% of the cation sites, as a (0001) film at 0% biaxial strain", "the wurtzite phase's static permittivity along c": {"r²SCAN+rVV10": 0.17, "r²SCAN": 0.18, "PBEsol": 0.2, "LDA": 0.19, "methods_agree_on_the_sign": "yes"}, "the wurtzite phase's e33, in C/m²": {"r²SCAN+rVV10": 0.2, "r²SCAN": 0.2, "PBEsol": 0.21, "LDA": 0.2, "methods_agree_on_the_sign": "yes"}, "the wurtzite phase's d33 with its plane clamped, in pm/V": {"r²SCAN+rVV10": 0.99, "r²SCAN": 0.99, "PBEsol": 1.17, "LDA": 1.14, "methods_agree_on_the_sign": "yes"}, "the wurtzite phase's thickness coupling kt², in %": {"r²SCAN+rVV10": 2.3, "r²SCAN": 2.3, "PBEsol": 2.6, "LDA": 2.6, "methods_agree_on_the_sign": "yes"}, "the wurtzite phase's C33, in GPa": {"r²SCAN+rVV10": -24, "r²SCAN": -24, "PBEsol": -24, "LDA": -25, "methods_agree_on_the_sign": "yes"}}, "r²SCAN+rVV10_structure_of_the_wurtzite_phase": {"cell_A": [[9.516, 0.0, 0.0], [0.0, 10.989, 0.0], [0.0, 0.0, 10.0]], "fractional_positions": {"Al": "0.0005 0.9977 0.0001; 0.1653 0.2490 0.9966; 0.0003 0.1678 0.2483; 0.1615 0.4129 0.2514; 0.9986 0.9994 0.5001; 0.1661 0.2534 0.5010; 0.9966 0.1675 0.7492; 0.1641 0.4121 0.7452; 0.0022 0.4990 0.9961; 0.1684 0.7483 0.0048; 0.9973 0.6632 0.2528; 0.1640 0.9172 0.2481; 0.9998 0.5020 0.5031; 0.1518 0.7522 0.4992; 0.9981 0.6682 0.7509; 0.1589 0.9176 0.7575; 0.3321 0.9949 0.9944; 0.5000 0.2554 0.0084; 0.3312 0.1697 0.2458; 0.4986 0.4172 0.2382; 0.4948 0.2512 0.4949; 0.3330 0.1593 0.7547; 0.3276 0.5018 0.0128; 0.4977 0.7412 0.0032; 0.5061 0.9203 0.2513; 0.5123 0.7503 0.4966; 0.5011 0.9127 0.7550; 0.8313 0.2599 0.9939; 0.6656 0.1674 0.2563; 0.6690 0.9981 0.5037; 0.8342 0.2484 0.4990; 0.6652 0.1696 0.7422; 0.8370 0.4204 0.7475; 0.6717 0.5035 0.0042; 0.8364 0.7473 0.9963; 0.8311 0.9205 0.2571; 0.6686 0.5014 0.4970; 0.8358 0.7515 0.5025; 0.6758 0.6698 0.7468; 0.8411 0.9140 0.7479", "Ca": "0.3328 0.0033 0.4998; 0.5042 0.4091 0.7591; 0.3331 0.6699 0.7452; 0.6701 0.0068 0.9840", "Si": "0.3314 0.6612 0.2547; 0.3287 0.4942 0.4946; 0.8372 0.4172 0.2528; 0.6718 0.6650 0.2551", "N": "0.9959 0.0013 0.1908; 0.1627 0.2523 0.1864; 0.0000 0.1689 0.4387; 0.1665 0.4232 0.4383; 0.9998 0.0058 0.6904; 0.1641 0.2459 0.6932; 0.9950 0.1678 0.9427; 0.1689 0.4163 0.9410; 0.9904 0.4944 0.1936; 0.1751 0.7406 0.2006; 0.9938 0.6615 0.4389; 0.1419 0.9053 0.4291; 0.0022 0.5000 0.6918; 0.1401 0.7632 0.6830; 0.0038 0.6627 0.9473; 0.1635 0.9133 0.9522; 0.3343 0.9983 0.1948; 0.5026 0.2492 0.1973; 0.3275 0.1953 0.4266; 0.4936 0.4268 0.4374; 0.3291 0.9930 0.7242; 0.4939 0.2224 0.6758; 0.3353 0.1693 0.9483; 0.4984 0.4258 0.9918; 0.3239 0.5069 0.2054; 0.5032 0.7302 0.2025; 0.3324 0.6570 0.4363; 0.5229 0.9044 0.4328; 0.3139 0.4847 0.6609; 0.5287 0.7586 0.6781; 0.3303 0.6618 0.9696; 0.4814 0.8966 0.9433; 0.6706 0.0042 0.2084; 0.8313 0.2649 0.1930; 0.6678 0.1696 0.4443; 0.8354 0.4156 0.4293; 0.6720 0.0000 0.7012; 0.8349 0.2553 0.6871; 0.6630 0.2043 0.9266; 0.8360 0.4243 0.9401; 0.6836 0.5065 0.2020; 0.8229 0.7453 0.1950; 0.6735 0.6635 0.4286; 0.8343 0.9161 0.4468; 0.6904 0.5116 0.6788; 0.8374 0.7497 0.6900; 0.6681 0.6651 0.9425; 0.8597 0.9012 0.9329"}}, "run_times": ["one phase's search with PET-MAD, and its r²SCAN+rVV10 relaxations in our DFT code, 2 runs (96 atoms): 128 to 129 s each on 8 vCPUs (AMD EPYC).", "one phase's r²SCAN+rVV10 relaxations in our DFT code as a clamped film, with starts and steps from PET-MAD (96 atoms): 173 s on 8 vCPUs (Intel Xeon).", "r²SCAN+rVV10 relaxations and responses to fields and strains, for 1 phase, in our DFT code (96 atoms): 606 s on 16 vCPUs (AMD EPYC).", "the phases relaxed again in r²SCAN, in our DFT code, with steps from PET-MAD (96 atoms): 54 s on 8 vCPUs (Intel Xeon).", "r²SCAN relaxations and responses to fields and strains, for 1 phase, in our DFT code (96 atoms): 554 s on 16 vCPUs (Intel Xeon).", "the phases relaxed again in PBEsol, in our DFT code, with steps from PET-MAD (96 atoms): 46 s on 8 vCPUs (Intel Xeon).", "PBEsol relaxations and responses to fields and strains, for 1 phase, in our DFT code (96 atoms): 347 s on 16 vCPUs (AMD EPYC).", "the phases relaxed again in LDA, in our DFT code, with steps from PET-MAD (96 atoms): 46 s on 8 vCPUs (Intel Xeon).", "LDA relaxations and responses to fields and strains, for 1 phase, in our DFT code (96 atoms): 422 s on 16 vCPUs (Intel Xeon).", "HSE06 single points in our DFT code, with a search for lower electronic states (96 atoms): 123 s on 16 vCPUs (Intel Xeon)."]}